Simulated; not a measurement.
{"formula": "Sr3Pd4Si4", "space_group": "Immm", "property": "electric field gradients and quadrupole couplings", "method": {"name": "r²SCAN", "program": "our DFT code", "known_error": "In our tests on 74 crystals, 83 quadrupole couplings of various elements lay typically 10% from the measured ones, and within 25% four times in five, though small ones can be far off."}, "notes": ["The gradients are for atoms at rest. Vzz is the tensor's principal value of largest size. A coupling is the size of eQVzz/h, for the isotope's tabulated quadrupole moment Q (Stone, IAEA, INDC(NDS)-0833, 2021). A site's number counts its element's sites in the structure's order."], "caution": "Some of these results are doubtful; see the notes after them.", "values": {"sites": {"Sr1": {"Vzz_1e21_V_per_m2": -3.19, "asymmetry": 0.02, "isotope": "87Sr", "quadrupole_coupling_size_MHz": 23.5, "highest_NQR_line_MHz": 3.92}, "Sr2": {"Vzz_1e21_V_per_m2": -1.59, "asymmetry": 0.62, "isotope": "87Sr", "quadrupole_coupling_size_MHz": 11.7, "highest_NQR_line_MHz": 1.9}, "Pd1": {"Vzz_1e21_V_per_m2": 5.92, "asymmetry": 0.11, "Vzz_axis": "along c", "isotope": "105Pd", "quadrupole_coupling_size_MHz": 94.5, "highest_NQR_line_MHz": 28.3}, "Pd2": {"Vzz_1e21_V_per_m2": 13.2, "asymmetry": 0.02, "Vzz_axis": "along b", "isotope": "105Pd", "quadrupole_coupling_size_MHz": 211, "highest_NQR_line_MHz": 63.4}, "Si1": {"Vzz_1e21_V_per_m2": 1.46, "asymmetry": 0.11}, "Si2": {"Vzz_1e21_V_per_m2": -0.92, "asymmetry": 0.36}}}, "structure": {"cell": {"a": 4.274, "b": 4.44, "c": 24.287}, "sites": [["Sr", "2a", 0, 0, 0], ["Sr", "4j", 0.5, 0, 0.1459], ["Pd", "4i", 0, 0, 0.248], ["Pd", "4j", 0.5, 0, 0.3998], ["Si", "4i", 0, 0, 0.4518], ["Si", "4j", 0.5, 0, 0.2984]], "relaxed_in": "r²SCAN", "starting_structure": "a calculated one from the Open Quantum Materials Database"}, "ground_state": {"method": "r²SCAN", "program": "our DFT code", "energy_above_hull_meV_per_atom": 16, "magnetic_order": "none"}, "notes_on_the_results": {"notes": ["By Löwdin's projections, Pd1's d orbitals hold 9.26 electrons, and dxy + dx²−y² − (dxz + dyz)/2 − dz² is −0.07, with z along the axis of Vzz; Pd2's d orbitals hold 9.33 electrons, and dxy + dx²−y² − (dxz + dyz)/2 − dz² is −0.12, with z along the axis of Vzz. These counts move charge from anions to cations, so they compare only between sites with like neighbours, and to about 0.03 electron. A positive imbalance makes Vzz more positive, but uneven p orbitals, which aren't counted, often outweigh it.", "The gradient at Pd1 and Pd2 is what is left of large parts that cancel. In our repeats of gradients over 0.3 × 10²¹ V/m² that passed our other checks, our DFT code's and VASP's sizes differed by over a quarter at 3 of 36 sites of Pd and 12 of 55 of Pt.", "At Sr1, Sr2, Si1 and Si2, a coarser mesh of k-points may change the gradient by up to a quarter, or by 0.04 × 10²¹ V/m² where it is small."]}, "run_times": {"this_property": ["Our DFT code, r²SCAN single point with electric field gradients (11 atoms, 880 k-points): 17 s on 16 vCPUs (AMD EPYC).", "Our DFT code, r²SCAN single point with electric field gradients (11 atoms, 400 k-points): 23 s on 4 vCPUs (AMD EPYC).", "Our DFT code, r²SCAN single point (11 atoms, 400 k-points): 42 s on 4 vCPUs (AMD EPYC).", "Together these used 8.9 vCPU-minutes."]}}